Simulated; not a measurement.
{"formula": "Rb2HgPaCl6", "space_group": "R3", "property": "effective masses", "method": {"name": "r²SCAN+rVV10 without spin–orbit coupling or phonons, as the bare bands' conductivity masses, averaged over each edge's carriers at 300 K", "program": "The DFT code and BoltzTraP2 26.3.1"}, "notes": ["A carrier's mass is the harmonic mean over directions.", "The distance to the next band is the least at one k-point, among the states within 0.1 eV of the edge.", "A density-of-states mass is that of one band with both spins which would hold as many carriers.", "The moments are held in their order, which a real crystal may have lost at 300 K. Another order, even of nearly the same energy, can halve or double a heavy mass.", "Values are capped at 50 mₑ. A heavier mass is only rough, and the interpolation's noise can make it far too light.", "In reality an actinide's 5f bands are much changed by spin–orbit coupling and by correlation, which are left out, so the figures for any edge that is made of them are only a rough guide.", "Coordinates of k are in the reciprocal axes of the conventional cell.", "The remaining notes are on the crystal's structure and ground state.", "Few compounds of Pa have been made, so a missing competing phase is likelier than usual.", "A partly filled 5f shell has several states in r²SCAN, and a calculation can end in one that is up to 0.1 eV per atom above the lowest, with another gap and another ranking of the magnetic orders.", "r²SCAN puts the filled 5f levels of protactinium too high and the empty ones too low, so the real gap may be much wider than r²SCAN's, as it was by 1.5 to 2 eV in our tests of three dioxides.", "With spin–orbit coupling a gap in r²SCAN+rVV10 is usually too narrow, so it needn't be nearer the real one than the gap without.", "r²SCAN+rVV10 can choose the wrong magnetic order, or give one to a crystal that really has none."], "caution": "Some of these results are doubtful; see the notes after them.", "structure": {"cell": {"a": 8.037, "c": 21.002}, "sites": [["Rb", "3a", 0, 0, 0], ["Rb", "3a", 0, 0, 0.4706], ["Hg", "3a", 0, 0, 0.1805], ["Pa", "3a", 0, 0, 0.6706], ["Cl", "9b", 0.02, 0.7469, 0.5948], ["Cl", "9b", 0.0581, 0.3934, 0.4076]], "relaxed_in": "r²SCAN+rVV10", "starting_structure": "a calculated one from the Alexandria database"}, "values": {"electron_mass_mₑ": 31, "electron_masses_by_direction_mₑ": {"in the ab plane": 36, "along c": 25}, "electron_density_of_states_mass_mₑ": 14, "effective_density_of_conduction_states_at_300_K_per_cm3": 1.4e+21, "conduction_bottom_at": "zone-boundary point k = (0, 0.5, 1)", "distance_to_the_next_conduction_band_of_its_spin_eV": 0.0, "distance_to_the_conduction_bottom_of_the_other_spin_eV": 0.37, "hole_mass_mₑ": "over 50", "hole_masses_by_direction_mₑ": {"in the ab plane": "over 50", "along c": "over 50"}, "hole_density_of_states_mass_mₑ": 20, "effective_density_of_valence_states_at_300_K_per_cm3": 2.2e+21, "valence_top_at": "zone-boundary point k = (0, 0, 1.5)", "distance_to_the_next_valence_band_of_its_spin_eV": 1.75, "distance_to_the_valence_top_of_the_other_spin_eV": 1.74}, "ground_state": {"method": "r²SCAN+rVV10", "program": "dft", "energy_above_hull_meV_per_atom": 100, "magnetic_order": "ferromagnetic", "kind_of_order_is_decided_in_this_method": false}, "notes_on_the_results": {"notes": ["The valence band comes within 0.02 eV of its top at the zone-boundary point k = (0, 0.5, 1) too.", "Holes, whose edge lies at the zone-boundary point k = (0, 0, 1.5): 7600 mₑ in the ab plane and 9800 along c, with a harmonic mean of 8200. Their band comes within 0.02 eV of that edge at the zone-boundary point k = (0, 0.5, 1), where the gap counts as direct. Their density-of-states mass, that of one band with both spins which would hold as many carriers as all their valleys do, is 19.8 mₑ. At the edge's own wavevector, the next band of its spin lies 1.77 eV lower. Among the states within 0.1 eV of the edge, that vertical distance falls to about 1.75 eV. The other spin's edge lies about 1.74 eV lower.", "The gap of these bands, 1.35 eV, is well under HSE06's, 3.45, so their edges may be other states than the real ones, or have other shapes.", "The remaining notes are on the crystal's structure and ground state.", "The ground state's moments on protactinium are the spins alone, without the orbital moments that spin–orbit coupling brings. The real moments on protactinium, and their order, may be quite different, or they may vanish.", "The magnetic order is undecided, since the lowest states are too close to rank with confidence. The spins lie 8.0 Å or more apart and hardly couple, so they would be paramagnetic at all but the lowest temperatures."], "on_the_method": {"known_error": "We have no test on magnets or on bands as narrow as its electrons' and holes', whose masses depend strongly on the functional, and whose real carriers often hop as small polarons."}}, "run_times": {"this_property": ["r²SCAN+rVV10 single point with band energies, 4 runs (10 atoms, 100 k-points, spin-polarised): from 25 s (bands at 23 k-points) to 83 s (bands at 320 k-points) on 16 vCPUs (Intel Xeon), summing to 3.2 min.", "BoltzTraP2, band interpolation and Boltzmann transport (10 atoms, 10 bands, 50 irreducible k-points): 5 s on 4 vCPUs (AMD EPYC).", "Together these used 52 vCPU-minutes."]}}